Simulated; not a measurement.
{"formula": "BaTm2ZnO5", "space_group": "Pnma", "property": "relaxed structure and ground state", "method": {"name": "r²SCAN+D4", "program": "our DFT code", "in_general": "The crystal is relaxed with density functional theory in our DFT code, a plane-wave PAW code, using r²SCAN+D4, with spin. That is r²SCAN, a meta-GGA functional, with the D4 correction for dispersion forces. DFT starts from a learned potential's guess (PET-MAD or PET-OMat) where that lies near the starting structure, and from the starting structure too where the guess goes far. A few collinear magnetic orders are tried wherever a moment survives, and the relaxation keeps the starting symmetry unless such an order lowers it. All this is at 0 K, for perfectly ordered crystals, without zero-point energy, spin–orbit coupling or a Hubbard U. D4 adds an attraction between pairs of atoms, whose strength goes by their elements, their numbers of neighbours and their estimated charges, and a term for triples. For many elements the pairs' strength can change abruptly with the number of neighbours, which put steps of up to 40 meV per atom in the energies of their measured crystals as we scaled the cells. Such steps turned up with Be, Na, Mg, K, Ca, Cr, Mn, Fe, Co, Ni, Rb, Sr, Tc, Ru, Pd, In, Sn, Cs, Ba, Eu, Re, Os, Tl and Pb, though seldom with some of them. Smaller ones, of up to about 7 meV per atom, also turned up with some of the other elements, most often Mo and W.", "caveats": ["Holding 4f in the core leaves false steps in formation energy. Beyond La's own error against measurement, our sesquioxides in plain r²SCAN are bound too weakly by 0.4 eV for each Pr, 0.25 for Nd and 0.1 for Sm, and too strongly by up to 0.1 for Tb to Er and 0.2 for Tm.", "The steps are smaller in alloys. The energy above competing phases mostly cancels these steps. A frozen 4f shell overstates the lanthanides' contraction. In our r²SCAN tests against measured cells, insulators' volumes were typically 2% too large with Pr or Nd and 1 to 2% too small with Dy to Tm, against 0.5% too large with Y, La or Lu.", "Our PAW files hold the 4f electrons of Tm in the core, as those of a trivalent ion, so its 4f moments and levels are left out unless a method treats that shell by name."]}, "notes": ["Tm is calculated as trivalent, with its 4f electrons held in the core, so their moment and levels are left out. Its PAW file is pslibrary's, regenerated by Quantum ESPRESSO 7.5's atomic code with an added f projector that was set by agreement with VASP.", "Holding 4f in the core leaves false steps in formation energy. Beyond La's own error against measurement, our sesquioxides in plain r²SCAN are bound too weakly by 0.4 eV for each Pr, 0.25 for Nd and 0.1 for Sm, and too strongly by up to 0.1 for Tb to Er and 0.2 for Tm. Gd's and Lu's, with 4f in the valence, are 0.15 and 0.2 too weak on that scale. The steps are smaller in alloys. The energy above competing phases mostly cancels these steps. A frozen 4f shell overstates the lanthanides' contraction. In our r²SCAN tests against measured cells, insulators' volumes were typically 2% too large with Pr or Nd and 1 to 2% too small with Dy to Tm, against 0.5% too large with Y, La or Lu.", "The dispersion term of r²SCAN+D4 can change abruptly with an atom's number of neighbours. As we scaled measured crystals' cells, this put steps of up to 10 meV per atom in the energies of some with Ba. We didn't check this crystal or its elements' references for such a step. One could make its cell and energy wrong."], "structure": {"cell": {"a": 12.14, "b": 5.628, "c": 6.951}, "sites": [["Ba", "4c", 0.1007, 0.25, 0.0781], ["Tm", "4c", 0.2079, 0.25, 0.6213], ["Tm", "4c", 0.4256, 0.25, 0.9012], ["Zn", "4c", 0.349, 0.25, 0.309], ["O", "4c", 0.398, 0.25, 0.5787], ["O", "8d", 0.0657, 0.5005, 0.6642], ["O", "8d", 0.2245, 0.5004, 0.3617]], "relaxed_in": "r²SCAN+D4", "starting_structure": "a measured one from the Crystallography Open Database", "before_relaxation": {"space_group": "Pnma", "cell": {"a": 12.254, "b": 5.678, "c": 7.019}, "sites": [["Ba", "4c", 0.1001, 0.25, 0.0765], ["Tm", "4c", 0.2065, 0.25, 0.6208], ["Tm", "4c", 0.4278, 0.25, 0.8963], ["Zn", "4c", 0.3445, 0.25, 0.3092], ["O", "4c", 0.4029, 0.25, 0.61], ["O", "8d", 0.0769, 0.526, 0.672], ["O", "8d", 0.231, 0.501, 0.367]]}}, "values": {"volume_Å3_per_atom": 13.19, "density_g_per_cm3": 8.68, "formation_energy_eV_per_atom": -3.287, "band_gap_eV": 3.69, "least_direct_gap_eV": 3.69, "magnetic_order_without_4f_moments": "none"}, "measured": ["Measured at an unlisted temperature: a = 12.254 Å, b = 5.678 Å and c = 7.019 Å (Kaduk et al., Journal of Research of the National Institute of Standards and Technology, 1999; COD 1521353). The relaxed volume is 2.8% smaller. In the measured cell, the relaxed fractional coordinates put every atom within 0.23 Å of its measured place."], "notes_on_the_results": {"notes": ["Relaxed BaTm₂ZnO₅: space group Pnma, 36 atoms in the primitive cell, 13.19 Å³ per atom, 8.68 g/cm³", "Neighbours: Ba has 11 O at 2.69 to 3.23 Å and 1 Zn at 3.16 Å. Tm1 and Tm2 have 7 O at 2.25 to 2.33 Å and 1 Zn at 2.77 to 2.98 Å. Zn has 5 O (1 at 1.97, 2 at 2.01 and 2 at 2.10 Å) and 2 Tm at 2.77 and 2.98 Å [ZnO₅ square pyramid]. O1 has 1 Zn at 1.97 Å, 2 Tm at 2.27 and 2.33 Å and 3 Ba (1 at 2.69 and 2 at 2.81 Å). O2 and O3 have 1 Zn at 2.01 to 2.10 Å, 3 Tm at 2.25 to 2.33 Å and 2 Ba at 2.85 to 3.23 Å. The shortest Tm–Tm distance is 3.28 Å, Ba–Tm 3.43 Å and Ba–Ba 3.88 Å.", "DFT ends in this structure both from the starting structure and from a learned potential's guess.", "Formation energy: −3.287 eV per atom, from bcc Ba (space group Im-3m), hcp Tm (space group P6_3/mmc, with weak ferromagnetic 5d moments in r²SCAN+D4), hcp Zn (space group P6_3/mmc) and O₂ molecules.", "Magnetism: no moments survive from a start with parallel spins. Tm's 4f moment is left out, since its 4f electrons are held in the core.", "Band gap (r²SCAN+D4): 3.69 eV, direct, at Γ."]}, "run_times": {"this_calculation": ["The learned potential PET-OMat, first guess at the structure, which DFT may not use (36 atoms): 8 s on 4 vCPUs (Intel Xeon).", "Our DFT code, r²SCAN+D4 single point, 3 runs (36 atoms): from 19 s (24 k-points, spin-polarised) to 36 s (80 k-points) on 16 vCPUs (Intel Xeon), summing to 82 s.", "Our DFT code, r²SCAN+D4 relaxation, 2 runs (36 atoms, 6 steps): 18 s (18 k-points) and 19 s (24 k-points) on 16 vCPUs (Intel Xeon).", "Our DFT code, r²SCAN+D4 single point with band energies (36 atoms, 24 k-points, bands at 60 k-points): 28 s on 16 vCPUs (Intel Xeon).", "Our DFT code, r²SCAN+D4 single point with band energies (36 atoms, 24 k-points, bands at 4 k-points): 32 s on 4 vCPUs (Intel Xeon).", "Together these used 42 vCPU-minutes."]}}